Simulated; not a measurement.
{"formula": "Mg2ZrO4", "space_group": "C2/m", "property": "surface energy and band edges", "of": {"face": "(2 0 -1)", "termination": "O, with Mg at 0.35 Å beneath it as cut"}, "method": {"name": "r²SCAN on a slab, with HSE06 for the band edges that are marked so", "program": "dft", "known_error": "In our tests on ten faces, ionisation energies were on average 0.4 eV off in HSE06 and 0.8 in r²SCAN, and up to 1.1 and 1.7 too low (MgO), and seven faces' affinities 0.3 and 0.4 eV off on average, and up to 0.9 and 1.2; the surface energy is untested."}, "notes": ["The band edges are the crystal's own, and leave out the face's states in the gap.", "The cut breaks 9.4 Mg–O (1.96 Å) bonds per nm², for the two new faces together.", "The slab is bare and stoichiometric. A learned potential (PET-OMat) chose its cut and starting positions, from which r²SCAN relaxed it, with its middle held. A reconstruction may have been missed.", "The remaining notes are on the crystal's structure and ground state.", "The gap in r²SCAN is typically 20 to 30% too narrow, by our tests."], "values": {"surface_energy_J_per_m2": 1.0, "ionisation_energy_eV": 5.92, "electron_affinity_eV": 1.44, "ionisation_energy_hse06_eV": 6.68, "electron_affinity_hse06_eV": 1.11, "gap_at_face_eV": 4.18, "empty_surface_states_below_conduction_bottom_eV": 0.3, "tensile_surface_stress_averaged_over_directions_N_per_m": -0.5, "outer_atoms_move_out_from_slab_middle_A": {"O": -0.06}}, "structure": {"cell": {"a": 10.951, "b": 3.334, "c": 5.15, "beta": 106.15}, "sites": [["Mg", "4i", 0.3546, 0, 0.4812], ["Zr", "2a", 0, 0, 0], ["O", "4i", 0.1634, 0, 0.3231], ["O", "4i", 0.4485, 0, 0.2081]], "relaxed_in": "r²SCAN", "starting_structure": "a calculated one from the Alexandria database", "slab": {"atoms": 42, "thickness_A": 25.4, "surface_cell": {"a": 3.33, "b": 6.6, "gamma": 75.4}}}, "ground_state": {"method": "r²SCAN", "program": "dft", "energy_above_hull_meV_per_atom": 97, "magnetic_order": "none"}, "run_times": {"this_property": ["The learned potential PET-OMat, first guess at the structure, which DFT may not use (7 atoms): 7 s on 4 vCPUs (Intel Xeon).", "The learned potential PET-OMat, screening and relaxations of candidate slabs, 3 runs (at most 128 atoms): from 27 s (1 face) to 2.7 min (14 faces) on 16 vCPUs (AMD EPYC), summing to 3.7 min.", "r²SCAN relaxation in a fixed cell, 6 runs (cell with vacuum): from 10 s (21 atoms, 20 k-points, 5 steps) to 26 s (42 atoms, 15 k-points, 4 steps) on 16 vCPUs (Intel Xeon), summing to 90 s.", "r²SCAN single point, 8 runs: from 6 s (7 atoms, 120 k-points) to 36 s (28 atoms, 24 k-points, cell with vacuum) on 4 vCPUs (Intel Xeon), summing to 2.1 min.", "r²SCAN single point, 4 runs (cell with vacuum): from 13 s (28 atoms, 36 k-points) to 19 s (42 atoms, 16 k-points) on 16 vCPUs (Intel Xeon), summing to 67 s.", "r²SCAN single point with band energies, 3 runs (cell with vacuum): from 17 s (28 atoms, 24 k-points, bands at 37 k-points) to 45 s (42 atoms, 36 k-points, bands at 31 k-points) on 16 vCPUs (Intel Xeon), summing to 1.7 min.", "r²SCAN single point with band energies, 2 runs (7 atoms, bands at 1 k-point): 6 s (72 k-points) and 6 s (80 k-points) on 4 vCPUs (Intel Xeon).", "HSE06 single point with band energies (7 atoms, 72 k-points, bands at 5 k-points): 9 s on 16 vCPUs (Intel Xeon).", "HSE06 single point, 3 runs (cell with vacuum): from 39 s (21 atoms, 12 k-points) to 44 s (28 atoms, 8 k-points) on 16 vCPUs (Intel Xeon), summing to 2.1 min.", "Together these used 2.9 vCPU-hours.", "These runs were for 3 cuts of its faces together."]}}